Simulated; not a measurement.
{"formula": "CaAgSbTe3", "space_group": "P2_1/m", "property": "point defect", "of": {"defect": "Sb on Ca's site"}, "method": {"name": "HSE06 supercell at one k-point, with the atoms held where r²SCAN+rVV10 left them after a search in PBEsol, and corrected for its size", "program": "VASP 6.6.1, with our DFT code for the band gap and the permittivities, and pydefect 0.10.1 for the correction"}, "notes": ["Charges from +3 to −1 were calculated, in a supercell of 48 atoms whose images lie 11.6 Å apart. There, at one mean-value k-point, away from Γ, VASP relaxed 19 defect structures with PBEsol, and then, with r²SCAN+rVV10, the best at each charge that the defect held. A relaxation stops, often at its first step in the second functional, once it is predicted to gain under 4 meV more in the first or 8 meV in the second, and that gain is counted. One that runs out of steps may have up to 50 meV left. The size correction (after Kumagai and Oba) uses a static permittivity of 28 to 100 by axis.", "Only the nearest neighbours are listed, so longer bonds may be left out.", "The remaining notes are on the crystal's structure and ground state.", "r²SCAN+rVV10 puts Cu's and Ag's filled d levels too high, so such a compound's gap is typically 0.6 to 1.1 eV too narrow, and can close.", "With spin–orbit coupling a gap in r²SCAN+rVV10 is usually too narrow, so it needn't be nearer the real one than the gap without."], "structure": {"cell": {"a": 8.771, "b": 4.334, "c": 9.632, "beta": 102}, "sites": [["Ag", "2e", 0.0758, 0.25, 0.0797], ["Ca", "2e", 0.1802, 0.25, 0.7575], ["Sb", "2e", 0.6698, 0.25, 0.6532], ["Te", "2e", 0.0972, 0.25, 0.3831], ["Te", "2e", 0.5792, 0.25, 0.3379], ["Te", "2e", 0.7372, 0.25, 0.9901]], "relaxed_in": "r²SCAN+rVV10", "starting_structure": "a calculated one from the Alexandria database"}, "values": {"host_band_gap_eV": 1.22, "stable_charges": [1, 0, -1], "transition_levels": [{"charges": "+1/0", "above_valence_band_eV": 0.6, "below_conduction_band_eV": 0.62}, {"charges": "0/-1", "above_valence_band_eV": 0.97, "below_conduction_band_eV": 0.24}]}, "ground_state": {"method": "r²SCAN+rVV10", "program": "our DFT code", "energy_above_hull_meV_per_atom": 73, "magnetic_order": "none"}, "notes_on_the_results": {"notes": ["VASP then ran HSE06 on three of the defect's structures and on the perfect cell, with the atoms held. Those are the states that were stable in r²SCAN or might become so, and the hybrid hasn't tested any other charge. The valence-band top is the perfect cell's highest level, moved by r²SCAN's step from its k-point to the true top, and the gap of 1.2 eV is HSE06's by our DFT code. These values leave out spin–orbit coupling, which narrows the ground state's gap by 0.22 eV.", "As the Fermi level rises through the gap, the defect's charge goes from +1 to 0, then −1. (+1/0) lies 0.60 eV above the valence-band top and 0.62 eV below the conduction-band bottom. (0/−1) lies 0.97 eV above the valence-band top and 0.24 eV below the conduction-band bottom.", "Counting from the valence-band top, the study from r²SCAN+rVV10's energies, in the same gap, has (+1/0) at 0.62 eV; (0/−1) at 0.89 eV.", "At a charge of +1, it has 4 Te at 2.97 to 3.09 Å and 3 Ag at 3.49 to 3.85 Å, where Ca had 7 Te at 3.22 to 3.53 Å and 3 Ag at 3.41 to 3.70 Å (of which 3 Te are now 3.69 to 3.85 Å away), and lies 0.5 Å off the site. At a charge of 0, with one unpaired electron and 57% of the atoms' spin on one Sb, it has 4 Te at 2.95 to 3.14 Å and 1 Ag at 3.37 Å, where Ca had 7 Te at 3.22 to 3.53 Å and 3 Ag at 3.41 to 3.70 Å (of which 2 Ag are now 3.91 Å away and 3 Te are now 3.87 to 4.06 Å away), and lies 0.7 Å off the site. At a charge of −1, it has 3 Ag at 2.74 to 3.20 Å and 2 Te at 2.90 Å, where Ca had 7 Te at 3.22 to 3.53 Å and 3 Ag at 3.41 to 3.70 Å (of which 5 Te are now 3.69 to 4.58 Å away), and lies 1.1 Å off the site."], "on_the_method": {"known_error": "This sort of defect wasn't checked systematically, but donors' levels deeper than 0.1 eV were 0.3 eV from measured ones on average, and anion vacancies' 0.5 eV."}}, "run_times": {"this_property": ["Our DFT code, r²SCAN single point, 2 runs (12 atoms): 12 s (30 k-points) and 23 s (120 k-points) on 4 vCPUs (AMD EPYC).", "Our DFT code, r²SCAN single point with band energies (12 atoms, 72 k-points, bands at 92 k-points): 21 s on 16 vCPUs (AMD EPYC).", "Our DFT code, r²SCAN single point with band energies, 3 runs (12 atoms): from 26 s (72 k-points, bands at 21 k-points) to 33 s (70 k-points, bands at 4 k-points) on 4 vCPUs, summing to 88 s.", "Our DFT code, HSE06 single point with band energies (12 atoms, 48 k-points, bands at 4 k-points): 3.1 min on 16 vCPUs (AMD EPYC).", "Our DFT code, HSE06 single point (12 atoms, 48 k-points): 1.9 min on 16 vCPUs (AMD EPYC).", "Our DFT code, r²SCAN DFPT Γ-point phonons, permittivity and Born charges with their ground state (12 atoms, 72 k-points, 216-point k-mesh for the density and further k-points of its own for the field's response): 8.4 min on 16 vCPUs (Intel Xeon).", "pydefect, finite-size charge corrections, 21 runs: 2 to 3 s each on 4 vCPUs, summing to 48 s.", "Its runs, timed or not, include those on the perfect crystal, and the semilocal search for the defect's structures."]}}